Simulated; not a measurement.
{"formula": "FeSbSe", "space_group": "P2_1/c", "property": "point defect", "of": {"defect": "Sb vacancy"}, "method": {"name": "HSE06 supercell at one k-point, with the atoms held where r²SCAN left them after a search in PBEsol, and corrected for its size", "program": "VASP 6.6.1, with our DFT code for the band gap and the permittivities, and pydefect 0.10.1 for the correction", "known_error": "This sort of defect wasn't checked systematically, but donors' levels deeper than 0.1 eV were 0.3 eV from measured ones on average, and anion vacancies' 0.5 eV."}, "notes": ["Charges from +3 to −3 were calculated, in a supercell of 72 atoms whose images lie 11.5 Å apart. There, at one mean-value k-point, away from Γ, VASP relaxed 30 defect structures with PBEsol, and then, with r²SCAN, the best at each charge that the defect held. A relaxation stops, often at its first step in the second functional, once it is predicted to gain under 4 meV more in the first or 8 meV in the second, and that gain is counted. One that runs out of steps may have up to 50 meV left. The size correction (after Kumagai and Oba) uses a static permittivity of 34 to 36 by axis.", "VASP then ran HSE06 on six of the defect's structures and on the perfect cell, with the atoms held. Those are the states that were stable in r²SCAN or might become so, and the hybrid hasn't tested any other charge. The valence-band top is the perfect cell's highest level, moved by r²SCAN's step from its k-point to the true top, and the gap of 1.2 eV is HSE06's by our DFT code. These values leave out spin–orbit coupling, which hardly changes the ground state's gap."], "caution": "Some of these results are doubtful; see the notes after them.", "structure": {"cell": {"a": 6.205, "b": 6.099, "c": 6.211, "beta": 113.35}, "sites": [["Fe", "4e", 0.2096, 0.0089, 0.202], ["Sb", "4e", 0.3569, 0.638, 0.1248], ["Se", "4e", 0.1461, 0.1376, 0.8278]], "relaxed_in": "r²SCAN", "starting_structure": "a calculated one from the Materials Project"}, "values": {"stable_charges": null, "transition_levels": null}, "ground_state": {"method": "r²SCAN", "program": "our DFT code", "energy_above_hull_meV_per_atom": 137, "magnetic_order": "none"}, "notes_on_the_results": {"notes": ["Its levels in HSE06 aren't settled, since not every run finished soundly.", "Counting from the valence-band top, the study from r²SCAN's energies, in the same gap, has (+2/0) at 0.65 eV; (0/−2) at 0.78 eV.", "These further numbers aren't settled. States at a charge of +1 and −2 aren't counted, since some of the charge is in a band. If they are counted, then by HSE06's own states, at +1 and −2, (+1/−2) lies 0.21 eV below the conduction-band bottom. The energy of so spread an electron depends on the cell. At its one k-point, the perfect crystal's lowest empty level lies 0.00 eV above the conduction-band bottom, and the electron gains up to 0.10 eV by exchange with itself.", "The remaining notes are on the crystal's structure and ground state.", "Without spin–orbit coupling, a narrow gap in r²SCAN of a compound of Sb, Te, Hg or Tl can be too wide as well as too narrow."]}, "run_times": {"this_property": ["Our DFT code, r²SCAN single point (12 atoms, 48 k-points): 12 s on 4 vCPUs (AMD EPYC).", "Our DFT code, HSE06 single point with band energies (12 atoms, 72 k-points, bands at 8 k-points): 4.6 min on 16 vCPUs (AMD EPYC).", "Our DFT code, HSE06 single point (12 atoms, 72 k-points): 1.9 min on 16 vCPUs (AMD EPYC).", "Our DFT code, r²SCAN single point with band energies (12 atoms, 96 k-points, bands at 4 k-points): 15 s on 4 vCPUs (AMD EPYC).", "Our DFT code, r²SCAN DFPT Γ-point phonons, permittivity and Born charges with their ground state (12 atoms, 180 k-points, further k-points of its own for the field's response): 4.6 min on 16 vCPUs (Intel Xeon).", "pydefect, finite-size charge corrections, 34 runs: 2 to 3 s each on 4 vCPUs, summing to 72 s.", "Its runs, timed or not, include those on the perfect crystal, and the semilocal search for the defect's structures."]}}